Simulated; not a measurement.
{"formula": "Ba2AgSi3", "space_group": "Fddd", "property": "point defect", "of": {"defect": "In on Si's site", "site": ["Si", "32h", 0.114, 0.2953, 0.878]}, "method": {"name": "r²SCAN supercell at one k-point, searched from several starting structures in PBEsol, corrected for its size, and set against HSE06's band edges", "program": "VASP 6.6.1, with our DFT code for the band edges and the permittivity, and pydefect 0.10.1 for the correction", "known_error": "Twenty-four acceptors' levels were 0.26 eV from measured ones on average, and mostly too deep; formation energies were 0.5 eV off for Schottky and Frenkel pairs, nearly all in halides, and a like calculation of neutral oxygen vacancies was 0.8 eV off; those tests had no host whose gap r²SCAN closes."}, "notes": ["Aligned by the mean electrostatic potential, HSE06's valence-band top lies 0.11 eV below r²SCAN's, and its conduction-band bottom 0.01 eV below r²SCAN's, whose gap is 0.07 eV with the supercell's settings. Unless it is said below, a deep level stays put while those edges move, so its depth changes by that edge's shift.", "The remaining notes are on the crystal's structure and ground state.", "In an intermetallic compound, boride, carbide or silicide of a transition metal, the gap in r²SCAN can be too wide as well as too narrow."], "caution": "Some of these results are doubtful; see the notes after them.", "structure": {"origin_choice": 2, "cell": {"a": 8.615, "b": 14.934, "c": 19.893}, "sites": [["Ba", "16g", 0.125, 0.125, 0.0006], ["Ba", "16g", 0.125, 0.125, 0.5004], ["Ag", "16f", 0.125, 0.292, 0.125], ["Si", "16f", 0.125, 0.4653, 0.125], ["Si", "32h", 0.114, 0.2953, 0.878]], "relaxed_in": "r²SCAN", "starting_structure": "a measured one from the Crystallography Open Database"}, "values": {"host_band_gap_eV": 0.17, "stable_charges": [0, -1], "transition_levels": [{"charges": "0/-1", "above_valence_band_eV": 0.06, "below_conduction_band_eV": 0.11}], "formation_energy_with_fermi_level_at_valence_band_top_eV": {"0": 0.89, "-1": 0.94}, "formation_energy_with_fermi_level_in_mid_gap_eV": 0.86, "growth_for_these_energies": {"favours_the_defect": "most", "chemical_potentials_from_elements_at_0_K_eV": {"In": -0.58, "Si": -0.49}, "in_equilibrium_with": ["solid BaAg₂ from the Materials Project", "solid BaIn₂ from the Materials Project"]}, "unpaired_electrons": {"0": 1, "-1": 0}}, "ground_state": {"method": "r²SCAN", "program": "our DFT code", "energy_above_hull_meV_per_atom": 0, "magnetic_order": "none"}, "notes_on_the_results": {"notes": ["Charges from +1 to −1 were calculated, in a supercell of 72 atoms whose images lie 12.4 Å apart. There, at one mean-value k-point, away from Γ, VASP relaxed nine defect structures with PBEsol, and then, with r²SCAN, the best at each charge that the defect held. A relaxation stops, often at its first step in the second functional, once it is predicted to gain under 4 meV more in the first or 8 meV in the second, and that gain is counted. One that runs out of steps may have up to 50 meV left. The size correction (after Kumagai and Oba) uses a static permittivity of 27 to 41 by axis, from our DFT code's perturbation theory with r²SCAN. That functional gives this crystal a direct gap of only 0.11 eV, so the permittivity is a rough one, from a coarse k-mesh that avoids the points of high symmetry. Of two sites it is on the one that is lowest at a charge of −1, by 0.03 eV in PBEsol. Its other charges were started only there, and on another site its levels may differ.", "At a charge of 0 the hole has a wide orbital made of the band's own states, so that hole's energy is counted from the valence-band top, and moves with it from r²SCAN to HSE06.", "At a charge of −1, it has 2 Si at 2.57 Å and 1 Ag at 2.73 Å, where Si had 2 Si at 2.38 Å and 1 Ag at 2.60 Å. At a charge of 0, with one unpaired electron and 31% of the atoms' spin on one In, one Ba and one Si, it has 2 Si at 2.57 Å and 1 Ag at 2.73 Å, where Si had 2 Si at 2.38 Å and 1 Ag at 2.60 Å.", "With the Fermi level at the valence-band top, the formation energy is 0.97 eV at a charge of +1. By these runs that charge is never stable, and in a larger cell the defect may not keep it.", "The level (0/−1) lies so near the conduction-band bottom that the charge −1 may not be stable. Only the nearest neighbours are listed, so longer bonds may be left out.", "The remaining notes are on the crystal's structure and ground state.", "Learned potentials relaxed some other structures of this formula and put them higher, and DFT didn't calculate them, so one may still be lower."]}, "run_times": {"this_property": ["Our DFT code, r²SCAN single point (24 atoms, 3×3×3 k-mesh): 19 s on 4 vCPUs (AMD EPYC).", "Our DFT code, HSE06 single point with band energies, 3 runs (24 atoms, 45 k-points): from 5.8 min (bands at 2 k-points) to 7.0 min (bands at 4 k-points) on 32 vCPUs (AMD EPYC), summing to 19 min.", "Our DFT code, r²SCAN single point with band energies (24 atoms, 45 k-points, bands at 4 k-points): 13 s on 16 vCPUs (AMD EPYC).", "Our DFT code, r²SCAN DFPT permittivity and Born charges with their ground state (24 atoms, 3×3×3 k-mesh): 11 min on 16 vCPUs (AMD EPYC).", "Our DFT code, r²SCAN DFPT Γ-point phonons with their ground state (24 atoms, 3×3×3 k-mesh): 77 min on 16 vCPUs (AMD EPYC).", "pydefect, finite-size charge corrections, 9 runs: 2 to 3 s each on 4 vCPUs (Intel Xeon), summing to 24 s.", "Its runs, timed or not, include those on the perfect crystal, and any on an element, but not those behind its hull of competing phases."]}}